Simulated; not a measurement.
{"formula": "Rb2TlPuCl6", "space_group": "P2_1/c", "property": "electric field gradients and quadrupole couplings", "method": {"name": "r²SCAN+U (U = 1 eV on Pu)", "program": "dft", "known_error": "In our tests on 74 crystals, none a known magnet or with a U, 83 quadrupole couplings lay typically 10% from the measured ones, but small ones can be far off, and in four salts with nearly degenerate d orbitals Fe's Mössbauer splittings were mostly 1.6 to 3 times too large."}, "notes": ["The gradients are for atoms at rest. Vzz is the tensor's principal value of largest size. A coupling is the size of eQVzz/h, for the isotope's tabulated quadrupole moment Q (Stone, IAEA, INDC(NDS)-0833, 2021). A site's number counts its element's sites in the structure's order.", "Spin–orbit coupling is left out, which can move the gradients at and beside Tl and Pu. In our tests it moved some heavy elements' by next to nothing, and Bi's in Bi₂Se₃ by over half.", "We haven't compared a gradient at Tl with measurement, so the known error doesn't cover it.", "The gradients are those of the magnetic state, whose order, uneven filling of the orbitals or slight distortion can give a site a gradient or an asymmetry that the structure's symmetry forbids. Where it makes a site's atoms differ, the largest is given. An NQR line leaves out the hyperfine field of that order, which would split it.", "The remaining notes are on the crystal's structure and ground state.", "With spin–orbit coupling a gap in r²SCAN+U is usually too narrow, so it needn't be nearer the real one than the gap without.", "r²SCAN+U can choose the wrong magnetic order, or give one to a crystal that really has none."], "caution": "Some of these results are doubtful; see the notes after them.", "values": {"sites": {"Rb": {"Vzz_1e21_V_per_m2": 1.9, "asymmetry": 0.95, "isotope": "87Rb", "quadrupole_coupling_size_MHz": 6.12, "highest_NQR_line_MHz": 3.49}, "Tl": {"Vzz_1e21_V_per_m2": -3.32, "asymmetry": 0.62}, "Pu": {"Vzz_1e21_V_per_m2": null}, "Cl1": {"Vzz_1e21_V_per_m2": 2.85, "asymmetry": 0.32, "Vzz_axis": "at 16° to its shortest bond (to Pu)", "isotope": "35Cl", "quadrupole_coupling_size_MHz": 5.63, "highest_NQR_line_MHz": 2.86}, "Cl2": {"Vzz_1e21_V_per_m2": 4.32, "asymmetry": 0.16, "Vzz_axis": "towards a neighbouring Pu", "isotope": "35Cl", "quadrupole_coupling_size_MHz": 8.53, "highest_NQR_line_MHz": 4.28}, "Cl3": {"Vzz_1e21_V_per_m2": 3.74, "asymmetry": 0.37, "Vzz_axis": "towards a neighbouring Pu", "isotope": "35Cl", "quadrupole_coupling_size_MHz": 7.38, "highest_NQR_line_MHz": 3.77}}}, "structure": {"cell": {"a": 7.667, "b": 8.243, "c": 13.08, "beta": 123.18}, "sites": [["Rb", "4e", 0.213, 0.0764, 0.7441], ["Tl", "2a", 0, 0, 0], ["Pu", "2d", 0.5, 0, 0.5], ["Cl", "4e", 0.1568, 0.1775, 0.4473], ["Cl", "4e", 0.2617, 0.7247, 0.4299], ["Cl", "4e", 0.3924, 0.0527, 0.2671]], "relaxed_in": "r²SCAN+U (U = 1 eV on Pu)", "starting_structure": "a calculated one from the Alexandria database"}, "ground_state": {"method": "r²SCAN+U", "program": "dft", "energy_above_hull_meV_per_atom": 24, "magnetic_order": "ferromagnetic", "kind_of_order_is_decided_in_this_method": false}, "notes_on_the_results": {"notes": ["In 10²¹ V/m², Vzz comes out as +6.39 (asymmetry 0.93) at Pu. That isn't given as a value, since the f shell may be partly filled, and this calculation can't be relied on for which of its orbitals are filled.", "By Löwdin's projections, Cl1's p orbital along the axis of Vzz holds 1.79 electrons, and the two across it 1.88 each on average; Cl2's p orbital along the axis of Vzz holds 1.78 electrons, and the two across it 1.88 each on average; Cl3's p orbital along the axis of Vzz holds 1.78 electrons, and the two across it 1.88 each on average. These counts move charge from anions to cations, so they compare only between sites with like neighbours, and to about 0.03 electron. In our tests an imbalance of under 0.2 electron followed the gradient poorly.", "Where the asymmetry is near 1, Vzz's sign and axis say little.", "The remaining notes are on the crystal's structure and ground state.", "The ground state's moments on plutonium are the spins alone, without the orbital moments that spin–orbit coupling brings. The real moments on plutonium, and their order, may be quite different, or they may vanish.", "The magnetic order is undecided, since the lowest states are too close to rank with confidence. The spins lie 7.7 Å or more apart and hardly couple, so they would be paramagnetic at all but the lowest temperatures.", "The electrons with a U may settle in several states, and this is the lowest that a search found in this cell."]}, "run_times": {"this_property": ["r²SCAN+U single point with electric field gradients (20 atoms, 60 k-points, spin-polarised): 38 s on 16 vCPUs (AMD EPYC).", "r²SCAN+U single point (20 atoms, 60 k-points, spin-polarised): 2.0 min on 16 vCPUs (Intel Xeon).", "Together these used 42 vCPU-minutes."]}}